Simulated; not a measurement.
{"formula": "YBi", "space_group": "Fm-3m", "property": "optical response and colour of a metal", "method": {"name": "r²SCAN+rVV10", "program": "dft", "known_error": "In our tests on 21 metals, its reflectance near 633 nm missed the measured one by 4 percentage points in the median, but by 19 to 28 in copper, TiN and AuAl₂, and in an earlier test by 38 in VN."}, "notes": ["The spectrum is that of independent particles, without local fields or spin–orbit coupling. The free electrons' damping isn't calculated, but taken as 0.1 eV. The transitions between bands are smeared by 0.1 eV, and their lifetimes, which would smooth peaks and dips, are left out.", "A reflectance is a flat surface's at normal incidence, and the colour is that of its mirror reflection in daylight. They and ε are means over polarisations. The film is free-standing and has that mean ε, and the sunlight is AM1.5G. The sphere is far smaller than the wavelength, and a value for a range is a mean over photon energy. The dip is the lowest clear local minimum from 390 to 750 nm, and its place is only rough.", "The lowest plasmon is taken as the first energy at which ε₁ rises through zero with an ε₂ under 2, or under 5 if that zero is sharp. The strongest peak of energy loss can lie far higher. Over 8 eV ε₁ often grazes zero, so the plasmon can be many eV wide, and another zero could have counted. Its energy hasn't been tested against measurement."], "structure": {"cell": {"a": 6.293}, "sites": [["Y", "4a", 0, 0, 0], ["Bi", "4b", 0.5, 0.5, 0.5]], "relaxed_in": "r²SCAN+rVV10", "starting_structure": "a calculated one from the Materials Project"}, "values": {"unscreened_plasma_energy_of_free_electrons_eV": 2.19, "lowest_plasmon_eV": 14.93, "interband_onset_eV": null, "reflectance_percent": {"450 nm": 41, "550 nm": 41, "633 nm": 41, "650 nm": 41}, "permittivity_at_633_nm": {"ε1": 9.7, "ε2": 13}, "dip_in_reflectance": {"wavelength_nm": 410, "reflectance_percent": 41}, "interband_ε2": {"0.5 eV": 5.6, "0.75 eV": 1.0, "1 eV": 7.5, "1.25 eV": 16, "1.5 eV": 14, "2 eV": 13, "3 eV": 13, "5 eV": 8.2}, "colour_CIELAB": {"L*": 70, "a*": 0, "b*": 0, "C*": 0}, "sunlight_absorbed_by_an_opaque_piece_percent": 58, "daylight_through_a_10_nm_film_percent": 32, "absorption_of_a_small_sphere_in_water_um2_per_um3": {"400 to 700 nm": 12, "700 to 1350 nm": 3.9}, "mean_interband_ε2_from_800_to_2500_nm": 8.7}, "ground_state": {"method": "r²SCAN+rVV10", "program": "dft", "energy_above_hull_meV_per_atom": 0, "magnetic_order": "none"}, "notes_on_the_results": {"notes": ["The mean ε₁ first rises through zero at 0.55 eV, but with an ε₂ of 7.0 that is too damped to count as a plasmon. The lowest zero that is sharp, or has little loss, is the plasmon at 14.93 eV.", "Up to 8 eV, the mean ε₂ of the transitions between bands has local peaks of 16 at 1.3 eV and 9.2 at 6.5 eV. It is already over 1 at 0.3 eV, the lowest energy that is looked at, so no onset is given. A clear window, in which it stays under 1 just above the plasmon, is looked for only where the plasmon lies under 5 eV.", "Between 0.5 and 5 eV, a small sphere of it in water absorbs with its most prominent peak at 0.54 eV, where its cross-section for each volume is 6.7 μm² per μm³ and ε is −0.42 + 7.3i. By 5 eV that cross-section has risen further, to 64. The sphere's plasmon needs ε₁ near −3.5 and a small ε₂.", "The remaining notes are on the crystal's structure and ground state.", "Spin–orbit coupling takes the ground state's density of states at the Fermi level from 0.11 to 0.15 per eV per atom."]}, "run_times": {"this_property": ["r²SCAN+rVV10 single point with independent-particle optics (2 atoms, 1,024 k-points, 23 empty bands): 17 s on 4 vCPUs (AMD EPYC)."]}}